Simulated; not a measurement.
{"formula": "Ni9GeAs2", "space_group": "P4/mmm", "property": "electric field gradients and quadrupole couplings", "method": {"name": "r²SCAN", "program": "our DFT code", "known_error": "In our tests on 74 crystals, 83 quadrupole couplings of various elements lay typically 10% from the measured ones, and within 25% four times in five, though small ones can be far off."}, "notes": ["The gradients are for atoms at rest. Vzz is the tensor's principal value of largest size. A coupling is the size of eQVzz/h, for the isotope's tabulated quadrupole moment Q (Stone, IAEA, INDC(NDS)-0833, 2021). A site's number counts its element's sites in the structure's order.", "The gradient at Ni1, Ni2, Ni3 and Ni4 is less sure than the known error says. In our repeats of gradients over 0.3 × 10²¹ V/m² that passed our other checks, our DFT code's and VASP's sizes differed by over a quarter at 17 of 48 sites of Ni and 12 of 44 of Ir, against 4% of all others."], "caution": "Some of these results are doubtful; see the notes after them.", "structure": {"cell": {"a": 3.545, "c": 10.635}, "sites": [["Ni", "1a", 0, 0, 0], ["Ni", "2e", 0, 0.5, 0.5], ["Ni", "2g", 0, 0, 0.3341], ["Ni", "4i", 0, 0.5, 0.1662], ["Ge", "1c", 0.5, 0.5, 0], ["As", "2h", 0.5, 0.5, 0.3316]], "relaxed_in": "r²SCAN", "starting_structure": "a calculated one from the Alexandria database"}, "values": {"sites": {"Ni1": {"Vzz_1e21_V_per_m2": -5.42, "asymmetry": 0.0, "isotope": "61Ni", "quadrupole_coupling_size_MHz": 21.2, "highest_NQR_line_MHz": 10.6}, "Ni2": {"Vzz_1e21_V_per_m2": -6.25, "asymmetry": 0.04, "isotope": "61Ni", "quadrupole_coupling_size_MHz": 24.5, "highest_NQR_line_MHz": 12.3}, "Ni3": {"Vzz_1e21_V_per_m2": -6.14, "asymmetry": 0.0, "isotope": "61Ni", "quadrupole_coupling_size_MHz": 24.1, "highest_NQR_line_MHz": 12.0}, "Ni4": {"Vzz_1e21_V_per_m2": -5.87, "asymmetry": 0.02, "isotope": "61Ni", "quadrupole_coupling_size_MHz": 23.0, "highest_NQR_line_MHz": 11.5}, "Ge": {"Vzz_1e21_V_per_m2": -0.61, "asymmetry": 0.0, "isotope": "73Ge", "quadrupole_coupling_size_MHz": 2.9, "highest_NQR_line_MHz": 0.483}, "As": {"Vzz_1e21_V_per_m2": 0.68, "asymmetry": 0.0, "Vzz_axis": "along c", "isotope": "75As", "quadrupole_coupling_size_MHz": 5.11, "highest_NQR_line_MHz": 2.56}}}, "ground_state": {"method": "r²SCAN", "program": "our DFT code", "energy_above_hull_meV_per_atom": 49, "magnetic_order": "none"}, "notes_on_the_results": {"notes": ["By Löwdin's projections, As's p orbital along the axis of Vzz holds 1.24 electrons, and the two across it 1.25 each on average. These counts move charge from anions to cations, so they compare only between sites with like neighbours, and to about 0.03 electron. In our tests an imbalance of under 0.2 electron followed the gradient poorly.", "At Ni1, Ni2, Ni3, Ni4 and Ge, a coarser mesh of k-points may change the gradient by up to a quarter, or by 0.04 × 10²¹ V/m² where it is small."]}, "run_times": {"this_property": ["Our DFT code, r²SCAN single point with electric field gradients (12 atoms, 1,296 k-points): 16 s on 16 vCPUs (Intel Xeon).", "Our DFT code, r²SCAN single point with electric field gradients (12 atoms, 726 k-points): 66 s on 4 vCPUs (Intel Xeon).", "Our DFT code, r²SCAN single point (12 atoms, 726 k-points): 86 s on 4 vCPUs (Intel Xeon).", "Together these used 14 vCPU-minutes."]}}